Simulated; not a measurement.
{"formula": "NaNiAlF6", "space_group": "P4_2nm", "property": "electric field gradients and quadrupole couplings", "method": {"name": "r²SCAN+U (U = 2.4 eV on Ni)", "program": "our DFT code", "known_error": "In our tests on 74 crystals, none a known magnet or with a U, 83 quadrupole couplings lay typically 10% from the measured ones, but small ones can be far off, and in four salts with nearly degenerate d orbitals Fe's Mössbauer splittings were mostly 1.6 to 3 times too large."}, "notes": ["The gradients are for atoms at rest. Vzz is the tensor's principal value of largest size. A coupling is the size of eQVzz/h, for the isotope's tabulated quadrupole moment Q (Stone, IAEA, INDC(NDS)-0833, 2021). A site's number counts its element's sites in the structure's order.", "The gradient at Ni is less sure than the known error says. In our repeats of gradients over 0.3 × 10²¹ V/m² that passed our other checks, our DFT code's and VASP's sizes differed by over a quarter at 17 of 48 sites of Ni and 12 of 44 of Ir, against 4% of all others.", "The gradients are those of the magnetic state, whose order, uneven filling of the orbitals or slight distortion can give a site a gradient or an asymmetry that the structure's symmetry forbids. Where it makes a site's atoms differ, the largest is given. An NQR line leaves out the hyperfine field of that order, which would split it.", "The remaining notes are on the crystal's structure and ground state.", "In our tests on five chlorides and bromides, the gap in r²SCAN with a U was up to 1.5 eV too narrow. We have tested no fluoride, whose gap may be several eV too narrow.", "r²SCAN+U can choose the wrong magnetic order, or give one to a crystal that really has none."], "caution": "The crystal's structure or ground state is in some doubt; see the notes after the results.", "structure": {"cell": {"a": 4.691, "c": 9.097}, "sites": [["Na", "2a", 0, 0, 0], ["Ni", "2a", 0, 0, 0.3283], ["Al", "2a", 0, 0, 0.6657], ["F", "4c", 0.1763, 0.1763, 0.512], ["F", "4c", 0.1972, 0.1972, 0.8046], ["F", "4c", 0.2259, 0.2259, 0.1769]], "relaxed_in": "r²SCAN+U (U = 2.4 eV on Ni)", "starting_structure": "a calculated one from the Alexandria database"}, "values": {"sites": {"Na": {"Vzz_1e21_V_per_m2": -0.62, "asymmetry": 0.58, "isotope": "23Na", "quadrupole_coupling_size_MHz": 1.56, "highest_NQR_line_MHz": 0.821}, "Ni": {"Vzz_1e21_V_per_m2": 0.66, "asymmetry": 0.47, "isotope": "61Ni", "quadrupole_coupling_size_MHz": 2.58, "highest_NQR_line_MHz": 1.34}, "Al": {"Vzz_1e21_V_per_m2": -0.28, "asymmetry": 0.78, "Vzz_axis": "along c", "isotope": "27Al", "quadrupole_coupling_size_MHz": 1.0, "highest_NQR_line_MHz": 0.275}, "F1": {"Vzz_1e21_V_per_m2": 7.17, "asymmetry": 0.72}, "F2": {"Vzz_1e21_V_per_m2": 10.4, "asymmetry": 0.42}, "F3": {"Vzz_1e21_V_per_m2": 10.6, "asymmetry": 0.38}}}, "ground_state": {"method": "r²SCAN+U", "program": "our DFT code", "energy_above_hull_meV_per_atom": 27, "magnetic_order": "antiferromagnetic", "kind_of_order_is_decided_in_this_method": false}, "notes_on_the_results": {"notes": ["By Löwdin's projections, Al's p orbital along the axis of Vzz holds 0.38 electrons, and the two across it 0.37 each on average. These counts move charge from anions to cations, so they compare only between sites with like neighbours, and to about 0.03 electron. In our tests an imbalance of under 0.2 electron followed the gradient poorly.", "The remaining notes are on the crystal's structure and ground state.", "The magnetic order is undecided, since the lowest states are too close to rank with confidence.", "The gap depends on the order: in r²SCAN+U and on the same k-points, another state, with a net moment of 2.0 μB per formula unit, has a gap that is 0.12 eV narrower."]}, "run_times": {"this_property": ["Our DFT code, r²SCAN+U single point with electric field gradients (36 atoms, 96 k-points, spin-polarised): 1.9 min on 16 vCPUs (Intel Xeon).", "Our DFT code, r²SCAN+U single point (36 atoms, 96 k-points, spin-polarised): 98 s on 16 vCPUs (Intel Xeon).", "Together these used 56 vCPU-minutes."]}}